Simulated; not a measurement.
{"series": "A molecule breaks one of a surface atom's bonds (the etchant: HCl; the proton's relay: none; the surface: Si(100)-(2×1), with one Cl on each dimer atom; the site: 1; the atom's end groups: Cl; the atom's bonds to the solid: 3; the reacting element: Ge; the kind of bond: one to the solid)", "what_changes": "the bond", "about": "These values are gathered from the members' own records, and the series may have further members that aren't given here. A pair of members is compared in the methods that have both. The methods disagree on it if two put it in opposite orders, each by more than any stated margin, and it's otherwise too close to tell if one is within that margin. Signs are counted likewise. A percentage is null where the mean size is within the margin. Agreement between methods doesn't show that they're right.", "quantities": [{"quantity": "the barrier from the lowest earlier minimum on the surface to the saddle, in eV", "methods_and_checks": ["Plane-wave PAW DFT on slabs in the DFT code, with no zero-point terms. A learned potential proposed the structures, r²SCAN+rVV10 converged them, and any other method is a single point on those. Where 17 saddles from the same search were set against experiments, mostly for small molecules on silicon and metals, r²SCAN+rVV10's energy from the gas was off by 0.38 eV on average (70% of their mean size), and too low in 16. Against seven measured activation energies of eliminations from silanes, halodisilanes and germanes in the gas, r²SCAN+rVV10 with zero-point terms was off by 0.18 eV on average (8%), and missed our mark on the changes between like reactions (0.28 eV off, or about 100% of their mean size). On those molecules ωB97M-V (7%) and CCSD(T) (5%) met our marks. The highest step of one atom's removal didn't predict the measured activation energies of eight whole etches of Si and SiO₂, and missed our mark. Three of those, all by halogens or their atoms, had a stage for which no path to a stable product was found, and the other five were off by 0.8 eV on average (about 80%). RPBE has no dispersion term, so can put a state that dispersion binds, as it does a large adsorbed molecule, far too high. The methods' agreement is therefore also counted without it."], "members": [{"member": "to *Si (a back bond)", "note": "Its own record lists a doubt.", "r²SCAN+rVV10": 1.71, "HSE06-D3(BJ)": 1.77, "rev-vdW-DF2": 1.58, "RPBE": 2.24, "ωB97M-V": 1.9}, {"member": "to *SiCl (a dimer bond)", "note": "Its highest saddle adds the acid across the bond the other way round, and the H and the halogen then change places. ", "r²SCAN+rVV10": 1.73, "HSE06-D3(BJ)": 1.88, "rev-vdW-DF2": 1.63, "RPBE": 2.31, "ωB97M-V": 1.97}], "agreement": {"margin": 0.03, "all methods but RPBE": {"on_each_member's_sign": {"agree": 2, "disagree": 0}, "on_each_pair's_order": {"agree": 0, "disagree": 0, "too_close_to_tell": 1}}, "all methods": {"on_each_member's_sign": {"agree": 2, "disagree": 0}, "on_each_pair's_order": {"agree": 0, "disagree": 0, "too_close_to_tell": 1}}, "HSE06-D3(BJ) against r²SCAN+rVV10": {"on_each_member's_sign": {"agree": 2, "disagree": 0}, "on_each_pair's_order": {"agree": 0, "disagree": 0, "too_close_to_tell": 1}, "mean_difference": 0.105, "mean_absolute_difference_as_percent_of_the_mean_size": 6.1, "mean_absolute_difference_in_changes_between_members_as_percent_of_their_mean_size": null}, "rev-vdW-DF2 against r²SCAN+rVV10": {"on_each_member's_sign": {"agree": 2, "disagree": 0}, "on_each_pair's_order": {"agree": 0, "disagree": 0, "too_close_to_tell": 1}, "mean_difference": -0.115, "mean_absolute_difference_as_percent_of_the_mean_size": 6.7, "mean_absolute_difference_in_changes_between_members_as_percent_of_their_mean_size": null}, "ωB97M-V against r²SCAN+rVV10": {"on_each_member's_sign": {"agree": 2, "disagree": 0}, "on_each_pair's_order": {"agree": 0, "disagree": 0, "too_close_to_tell": 1}, "mean_difference": 0.215, "mean_absolute_difference_as_percent_of_the_mean_size": 12.5, "mean_absolute_difference_in_changes_between_members_as_percent_of_their_mean_size": null}, "RPBE against r²SCAN+rVV10": {"on_each_member's_sign": {"agree": 2, "disagree": 0}, "on_each_pair's_order": {"agree": 0, "disagree": 0, "too_close_to_tell": 1}, "mean_difference": 0.555, "mean_absolute_difference_as_percent_of_the_mean_size": 32.3, "mean_absolute_difference_in_changes_between_members_as_percent_of_their_mean_size": null}}}, {"quantity": "the largest rise on the whole way from the reactants to the products, any desorption included, in eV", "methods_and_checks": ["Plane-wave PAW DFT on slabs in the DFT code, with no zero-point terms. A learned potential proposed the structures, r²SCAN+rVV10 converged them, and any other method is a single point on those. Where 17 saddles from the same search were set against experiments, mostly for small molecules on silicon and metals, r²SCAN+rVV10's energy from the gas was off by 0.38 eV on average (70% of their mean size), and too low in 16. Against seven measured activation energies of eliminations from silanes, halodisilanes and germanes in the gas, r²SCAN+rVV10 with zero-point terms was off by 0.18 eV on average (8%), and missed our mark on the changes between like reactions (0.28 eV off, or about 100% of their mean size). On those molecules ωB97M-V (7%) and CCSD(T) (5%) met our marks. The highest step of one atom's removal didn't predict the measured activation energies of eight whole etches of Si and SiO₂, and missed our mark. Three of those, all by halogens or their atoms, had a stage for which no path to a stable product was found, and the other five were off by 0.8 eV on average (about 80%). RPBE has no dispersion term, so can put a state that dispersion binds, as it does a large adsorbed molecule, far too high. The methods' agreement is therefore also counted without it."], "members": [{"member": "to *Si (a back bond)", "note": "Its own record lists a doubt.", "r²SCAN+rVV10": 1.71, "HSE06-D3(BJ)": 1.77, "rev-vdW-DF2": 1.58, "RPBE": 2.29, "ωB97M-V": 1.9}, {"member": "to *SiCl (a dimer bond)", "note": "Its highest saddle adds the acid across the bond the other way round, and the H and the halogen then change places. ", "r²SCAN+rVV10": 1.73, "HSE06-D3(BJ)": 1.88, "rev-vdW-DF2": 1.63, "RPBE": 2.31, "ωB97M-V": 1.97}], "agreement": {"margin": 0.03, "all methods but RPBE": {"on_each_member's_sign": {"agree": 2, "disagree": 0}, "on_each_pair's_order": {"agree": 0, "disagree": 0, "too_close_to_tell": 1}}, "all methods": {"on_each_member's_sign": {"agree": 2, "disagree": 0}, "on_each_pair's_order": {"agree": 0, "disagree": 0, "too_close_to_tell": 1}}, "HSE06-D3(BJ) against r²SCAN+rVV10": {"on_each_member's_sign": {"agree": 2, "disagree": 0}, "on_each_pair's_order": {"agree": 0, "disagree": 0, "too_close_to_tell": 1}, "mean_difference": 0.105, "mean_absolute_difference_as_percent_of_the_mean_size": 6.1, "mean_absolute_difference_in_changes_between_members_as_percent_of_their_mean_size": null}, "rev-vdW-DF2 against r²SCAN+rVV10": {"on_each_member's_sign": {"agree": 2, "disagree": 0}, "on_each_pair's_order": {"agree": 0, "disagree": 0, "too_close_to_tell": 1}, "mean_difference": -0.115, "mean_absolute_difference_as_percent_of_the_mean_size": 6.7, "mean_absolute_difference_in_changes_between_members_as_percent_of_their_mean_size": null}, "ωB97M-V against r²SCAN+rVV10": {"on_each_member's_sign": {"agree": 2, "disagree": 0}, "on_each_pair's_order": {"agree": 0, "disagree": 0, "too_close_to_tell": 1}, "mean_difference": 0.215, "mean_absolute_difference_as_percent_of_the_mean_size": 12.5, "mean_absolute_difference_in_changes_between_members_as_percent_of_their_mean_size": null}, "RPBE against r²SCAN+rVV10": {"on_each_member's_sign": {"agree": 2, "disagree": 0}, "on_each_pair's_order": {"agree": 0, "disagree": 0, "too_close_to_tell": 1}, "mean_difference": 0.58, "mean_absolute_difference_as_percent_of_the_mean_size": 33.7, "mean_absolute_difference_in_changes_between_members_as_percent_of_their_mean_size": null}}}, {"quantity": "the saddle's energy from the gas, in eV", "methods_and_checks": ["Plane-wave PAW DFT on slabs in the DFT code, with no zero-point terms. A learned potential proposed the structures, r²SCAN+rVV10 converged them, and any other method is a single point on those. Where 17 saddles from the same search were set against experiments, mostly for small molecules on silicon and metals, r²SCAN+rVV10's energy from the gas was off by 0.38 eV on average (70% of their mean size), and too low in 16. Against seven measured activation energies of eliminations from silanes, halodisilanes and germanes in the gas, r²SCAN+rVV10 with zero-point terms was off by 0.18 eV on average (8%), and missed our mark on the changes between like reactions (0.28 eV off, or about 100% of their mean size). On those molecules ωB97M-V (7%) and CCSD(T) (5%) met our marks. The highest step of one atom's removal didn't predict the measured activation energies of eight whole etches of Si and SiO₂, and missed our mark. Three of those, all by halogens or their atoms, had a stage for which no path to a stable product was found, and the other five were off by 0.8 eV on average (about 80%). RPBE has no dispersion term, so can put a state that dispersion binds, as it does a large adsorbed molecule, far too high. The methods' agreement is therefore also counted without it."], "members": [{"member": "to *Si (a back bond)", "note": "Its own record lists a doubt.", "r²SCAN+rVV10": 1.53, "HSE06-D3(BJ)": 1.59, "rev-vdW-DF2": 1.42, "RPBE": 2.29, "ωB97M-V": 1.73}, {"member": "to *SiCl (a dimer bond)", "note": "Its highest saddle adds the acid across the bond the other way round, and the H and the halogen then change places. ", "r²SCAN+rVV10": 1.55, "HSE06-D3(BJ)": 1.69, "rev-vdW-DF2": 1.46, "RPBE": 2.34, "ωB97M-V": 1.79}], "agreement": {"margin": 0.03, "all methods but RPBE": {"on_each_member's_sign": {"agree": 2, "disagree": 0}, "on_each_pair's_order": {"agree": 0, "disagree": 0, "too_close_to_tell": 1}}, "all methods": {"on_each_member's_sign": {"agree": 2, "disagree": 0}, "on_each_pair's_order": {"agree": 0, "disagree": 0, "too_close_to_tell": 1}}, "HSE06-D3(BJ) against r²SCAN+rVV10": {"on_each_member's_sign": {"agree": 2, "disagree": 0}, "on_each_pair's_order": {"agree": 0, "disagree": 0, "too_close_to_tell": 1}, "mean_difference": 0.1, "mean_absolute_difference_as_percent_of_the_mean_size": 6.5, "mean_absolute_difference_in_changes_between_members_as_percent_of_their_mean_size": null}, "rev-vdW-DF2 against r²SCAN+rVV10": {"on_each_member's_sign": {"agree": 2, "disagree": 0}, "on_each_pair's_order": {"agree": 0, "disagree": 0, "too_close_to_tell": 1}, "mean_difference": -0.1, "mean_absolute_difference_as_percent_of_the_mean_size": 6.5, "mean_absolute_difference_in_changes_between_members_as_percent_of_their_mean_size": null}, "ωB97M-V against r²SCAN+rVV10": {"on_each_member's_sign": {"agree": 2, "disagree": 0}, "on_each_pair's_order": {"agree": 0, "disagree": 0, "too_close_to_tell": 1}, "mean_difference": 0.22, "mean_absolute_difference_as_percent_of_the_mean_size": 14.3, "mean_absolute_difference_in_changes_between_members_as_percent_of_their_mean_size": null}, "RPBE against r²SCAN+rVV10": {"on_each_member's_sign": {"agree": 2, "disagree": 0}, "on_each_pair's_order": {"agree": 0, "disagree": 0, "too_close_to_tell": 1}, "mean_difference": 0.775, "mean_absolute_difference_as_percent_of_the_mean_size": 50.3, "mean_absolute_difference_in_changes_between_members_as_percent_of_their_mean_size": null}}}, {"quantity": "the adsorption energy, in eV", "methods_and_checks": ["Plane-wave PAW DFT on slabs in the DFT code, with no zero-point terms. A learned potential proposed the structures, r²SCAN+rVV10 converged them, and any other method is a single point on those. Where 17 saddles from the same search were set against experiments, mostly for small molecules on silicon and metals, r²SCAN+rVV10's energy from the gas was off by 0.38 eV on average (70% of their mean size), and too low in 16. Against seven measured activation energies of eliminations from silanes, halodisilanes and germanes in the gas, r²SCAN+rVV10 with zero-point terms was off by 0.18 eV on average (8%), and missed our mark on the changes between like reactions (0.28 eV off, or about 100% of their mean size). On those molecules ωB97M-V (7%) and CCSD(T) (5%) met our marks. The highest step of one atom's removal didn't predict the measured activation energies of eight whole etches of Si and SiO₂, and missed our mark. Three of those, all by halogens or their atoms, had a stage for which no path to a stable product was found, and the other five were off by 0.8 eV on average (about 80%). RPBE has no dispersion term, so can put a state that dispersion binds, as it does a large adsorbed molecule, far too high. The methods' agreement is therefore also counted without it."], "members": [{"member": "to *Si (a back bond)", "note": "Its own record lists a doubt.", "r²SCAN+rVV10": -0.18, "HSE06-D3(BJ)": -0.18, "rev-vdW-DF2": -0.16, "RPBE": 0.05, "ωB97M-V": -0.17}, {"member": "to *SiCl (a dimer bond)", "r²SCAN+rVV10": -0.18, "HSE06-D3(BJ)": -0.2, "rev-vdW-DF2": -0.17, "RPBE": 0.03, "ωB97M-V": -0.17}], "agreement": {"margin": 0.03, "all methods but RPBE": {"on_each_member's_sign": {"agree": 2, "disagree": 0}, "on_each_pair's_order": {"agree": 0, "disagree": 0, "too_close_to_tell": 1}}, "all methods": {"on_each_member's_sign": {"agree": 0, "disagree": 1, "too_close_to_tell": 1}, "on_each_pair's_order": {"agree": 0, "disagree": 0, "too_close_to_tell": 1}}, "HSE06-D3(BJ) against r²SCAN+rVV10": {"on_each_member's_sign": {"agree": 2, "disagree": 0}, "on_each_pair's_order": {"agree": 0, "disagree": 0, "too_close_to_tell": 1}, "mean_difference": -0.01, "mean_absolute_difference_as_percent_of_the_mean_size": 5.6, "mean_absolute_difference_in_changes_between_members_as_percent_of_their_mean_size": null}, "rev-vdW-DF2 against r²SCAN+rVV10": {"on_each_member's_sign": {"agree": 2, "disagree": 0}, "on_each_pair's_order": {"agree": 0, "disagree": 0, "too_close_to_tell": 1}, "mean_difference": 0.015, "mean_absolute_difference_as_percent_of_the_mean_size": 8.3, "mean_absolute_difference_in_changes_between_members_as_percent_of_their_mean_size": null}, "ωB97M-V against r²SCAN+rVV10": {"on_each_member's_sign": {"agree": 2, "disagree": 0}, "on_each_pair's_order": {"agree": 0, "disagree": 0, "too_close_to_tell": 1}, "mean_difference": 0.01, "mean_absolute_difference_as_percent_of_the_mean_size": 5.6, "mean_absolute_difference_in_changes_between_members_as_percent_of_their_mean_size": null}, "RPBE against r²SCAN+rVV10": {"on_each_member's_sign": {"agree": 0, "disagree": 1, "too_close_to_tell": 1}, "on_each_pair's_order": {"agree": 0, "disagree": 0, "too_close_to_tell": 1}, "mean_difference": 0.22, "mean_absolute_difference_as_percent_of_the_mean_size": 122.2, "mean_absolute_difference_in_changes_between_members_as_percent_of_their_mean_size": null}}}, {"quantity": "the reaction energy, in eV", "methods_and_checks": ["Plane-wave PAW DFT on slabs in the DFT code, with no zero-point terms. A learned potential proposed the structures, r²SCAN+rVV10 converged them, and any other method is a single point on those. Where 17 saddles from the same search were set against experiments, mostly for small molecules on silicon and metals, r²SCAN+rVV10's energy from the gas was off by 0.38 eV on average (70% of their mean size), and too low in 16. Against seven measured activation energies of eliminations from silanes, halodisilanes and germanes in the gas, r²SCAN+rVV10 with zero-point terms was off by 0.18 eV on average (8%), and missed our mark on the changes between like reactions (0.28 eV off, or about 100% of their mean size). On those molecules ωB97M-V (7%) and CCSD(T) (5%) met our marks. The highest step of one atom's removal didn't predict the measured activation energies of eight whole etches of Si and SiO₂, and missed our mark. Three of those, all by halogens or their atoms, had a stage for which no path to a stable product was found, and the other five were off by 0.8 eV on average (about 80%). RPBE has no dispersion term, so can put a state that dispersion binds, as it does a large adsorbed molecule, far too high. The methods' agreement is therefore also counted without it."], "members": [{"member": "to *Si (a back bond)", "note": "Its own record lists a doubt.", "r²SCAN+rVV10": 0.42, "HSE06-D3(BJ)": 0.51, "rev-vdW-DF2": 0.43, "RPBE": 1.21, "ωB97M-V": 0.37}, {"member": "to *SiCl (a dimer bond)", "note": "It's to the lowest product found. The path's own is +0.27 eV in r²SCAN+rVV10. ", "r²SCAN+rVV10": 0.03, "HSE06-D3(BJ)": 0.04, "rev-vdW-DF2": 0.1, "RPBE": 1.05, "ωB97M-V": -0.1}], "agreement": {"margin": 0.03, "all methods but RPBE": {"on_each_member's_sign": {"agree": 1, "disagree": 1}, "on_each_pair's_order": {"agree": 1, "disagree": 0}}, "all methods": {"on_each_member's_sign": {"agree": 1, "disagree": 1}, "on_each_pair's_order": {"agree": 1, "disagree": 0}}, "HSE06-D3(BJ) against r²SCAN+rVV10": {"on_each_member's_sign": {"agree": 1, "disagree": 0, "too_close_to_tell": 1}, "on_each_pair's_order": {"agree": 1, "disagree": 0}, "mean_difference": 0.05, "mean_absolute_difference_as_percent_of_the_mean_size": 22.2, "mean_absolute_difference_in_changes_between_members_as_percent_of_their_mean_size": 20.5}, "rev-vdW-DF2 against r²SCAN+rVV10": {"on_each_member's_sign": {"agree": 1, "disagree": 0, "too_close_to_tell": 1}, "on_each_pair's_order": {"agree": 1, "disagree": 0}, "mean_difference": 0.04, "mean_absolute_difference_as_percent_of_the_mean_size": 17.8, "mean_absolute_difference_in_changes_between_members_as_percent_of_their_mean_size": 15.4}, "ωB97M-V against r²SCAN+rVV10": {"on_each_member's_sign": {"agree": 1, "disagree": 0, "too_close_to_tell": 1}, "on_each_pair's_order": {"agree": 1, "disagree": 0}, "mean_difference": -0.09, "mean_absolute_difference_as_percent_of_the_mean_size": 40.0, "mean_absolute_difference_in_changes_between_members_as_percent_of_their_mean_size": 20.5}, "RPBE against r²SCAN+rVV10": {"on_each_member's_sign": {"agree": 1, "disagree": 0, "too_close_to_tell": 1}, "on_each_pair's_order": {"agree": 1, "disagree": 0}, "mean_difference": 0.905, "mean_absolute_difference_as_percent_of_the_mean_size": 402.2, "mean_absolute_difference_in_changes_between_members_as_percent_of_their_mean_size": 59.0}}}]}